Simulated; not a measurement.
{"formula": "Fe2Rh5Ir2", "space_group": "P-1", "property": "magnetic ground state among collinear orders", "method": {"name": "r²SCAN", "program": "dft", "known_error": "On metals of V to Ni other than oxides and halides in our tests, it told rightly whether a magnet has a net moment or is an antiferromagnet in 82 of 96, made strong magnets' net moments 14% too large on average, and gave moments to 13 of 22 that have no magnetic order. Its competing phases and elements may have used any of our builds. Put on one zero, their energies agreed within 0.13 meV per atom in nine of ten, but about one magnetic run in fifty ended in another state."}, "notes": ["The moments are spins alone, and a site's is that within a sphere whose radius is about 0.4 of its atom's shortest bond.", "A label such as Rh2 counts that element's sites, in the structure's order.", "The values with spin–orbit coupling rest on a further run, with no atom moved and the spins started along c. All the others leave it out.", "r²SCAN puts the magnetic metals Cr, Fe and Co too low in energy beside many of their compounds, so one that has been made can seem unstable, most of all where that element is among its competing phases.", "Plain r²SCAN's moments in the antiferromagnetic metals that we tested were about right where the measured ones are large, but 1 to 2 μB too high where those are about 2 μB or less. Plain r²SCAN also gives moments, small or large, to many metals that have no magnetic order."], "caution": "Some of these results are doubtful; see the notes after them.", "structure": {"cell": {"a": 4.627, "b": 4.63, "c": 6.013, "alpha": 74.96, "beta": 82.37, "gamma": 80.77}, "sites": [["Fe", "2i", 0.3289, 0.6689, 0.3306], ["Rh", "1a", 0, 0, 0], ["Rh", "2i", 0.1156, 0.5538, 0.7704], ["Rh", "2i", 0.4448, 0.2225, 0.1141], ["Ir", "2i", 0.2268, 0.1119, 0.5558]], "relaxed_in": "r²SCAN", "starting_structure": "a calculated one from the Alexandria database"}, "values": {"magnetic_order": "antiferromagnetic", "kind_of_order_is_decided_in_this_method": true, "net_moment_μB_per_formula_unit": 0.0, "site_moments_μB": {"Fe": [3.21, -3.21], "Rh2": [0.3, -0.3], "Rh3": [0.1, -0.1], "Ir": [0.09, -0.09]}, "with_spin_orbit": {"sizes_of_spin_moments_μB": {"Fe": 3.2, "Rh": {"from": 0.0, "to": 0.28}}}, "without_it_on_the_same_k_points": {"sizes_of_spin_moments_μB": {"Fe": 3.21, "Rh": {"from": 0.0, "to": 0.29}}}, "list_of_orders": [{"order": "the ground state's order (spins opposed in none of the Fe–Fe pairs at 2.73 Å, none at 3.75 Å and 5/8 at 4.63 Å)", "energy_meV_per_magnetic_atom": -30}, {"order": "spins opposed in none of the Fe–Fe pairs at 2.73 Å, none at 3.75 Å and 1/4 at 4.63 Å", "energy_meV_per_magnetic_atom": -23}, {"order": "spins opposed in all of the Fe–Fe pairs at 2.73 Å, none at 3.75 Å and 3/4 at 4.63 Å", "energy_meV_per_magnetic_atom": -21}, {"order": "spins opposed in none of the Fe–Fe pairs at 2.73 Å, all at 3.75 Å and 3/8 at 4.63 Å", "energy_meV_per_magnetic_atom": -12.7}, {"order": "parallel spins", "energy_meV_per_magnetic_atom": 0}]}, "ground_state": {"method": "r²SCAN", "program": "dft", "energy_above_hull_meV_per_atom": 65}, "notes_on_the_results": {"notes": ["By their coarse meshes of k-points, the list's energies can be several meV off.", "Spins are parallel out to 3.75 Å, and opposed in 4/7 of the Fe–Fe pairs at 4.63 Å and in all at 4.66 Å. The spins form (010) layers 1.5 to 2.9 Å apart, two up and two down.", "This is the lowest state found from 18 collinear starts. The list's distances and energies, per Fe, are from rougher runs with fewer k-points, on the structure relaxed from parallel spins. With the two compared states relaxed and with the full k-points, this state lies 32 meV per Fe below parallel spins. The list leaves out further states, from −4.4 up."]}}